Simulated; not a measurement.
{"material": "VSb₂ on AlGaN₂(0001)", "family": "contacts to nitride semiconductors", "design": {"semiconductor": "AlGaN2", "face": "(0001)", "contact": "VSb2"}, "name": "VSb₂ on AlGaN₂(0001)", "semiconductor": "AlGaN2", "semiconductor_face": "(0001)", "contact": "VSb2", "contact_structure": "relaxed from COD 8100157", "contact_space_group": "I4/mcm", "spin": "none, so any magnetic order is left out", "terminating_element": null, "segregated_element": null, "method": "Periodic cells of alternating semiconductor and contact, each with two interfaces and its own orientation of the contact, which takes the strain. The learned potential PET-MAD chose each cell's endings and arrangement. Our DFT code then relaxed all but the semiconductor's middle in r²SCAN (PAW, 480 eV). A barrier joins r²SCAN's Fermi level to the bulk's HSE06 band edges through the electrostatic potential in that middle, with spin–orbit coupling in the valence edge. It is the named face's, and the interface energy is the mean of that face's and the opposite one's. The interface energy is against the bulk semiconductor and the strained contact, whose strain energy is the learned potential's, at the chemical potentials given, which are in the middle of any range that is left free, and against the pure element for any added atoms. That with no reservoir has each cell at the potentials that favour it least, of those that the two crystals allow with the difference between the two mixed elements held as given. A relaxation has settled once its forces are under 0.12 eV/Å and the next step promises under 0.03 eV, or once they are under 0.35 eV/Å and two steps have gained under 0.03 eV.", "check_against_measurements": {"summary": "This method failed its comparison with measurements on such contacts. Against published electron barriers of 13 contacts on GaN and AlN, it was 1.16 eV off (root mean square), though studies of n-type and p-type layers differ by more than that among themselves. Within one study, the difference between two contacts was 1.00 eV off, which is worse than the 0.42 eV of predicting none. AlGaN₂, BN, most compounds and interface energies are unchecked. That comparison came before the search was made to favour stoichiometric faces, and a rerun of most of its cases was still worse than predicting none. The calculated gaps of GaN and AlN are 3.15 and 5.61 eV, against a measured 3.43 (Liu et al., MRS Proceedings) and 6.02 (Physical Review B 82, 075208, 2010). So these values are this method's, and aren't known to be a real contact's.", "properties": {}}, "notes": ["across this face the ordered alloy is a stack of pure planes, and each face is tried with only three of its four endings, so which parent compound's layer the contact meets, and a surplus of up to a plane, needn't be a preference", "on this polar face the barrier is rough, as the potential's slope in the semiconductor's middle is followed in a straight line to the face", "every interface is clean and at 0 K; the search lets the outer 3 to 4 Å of each crystal mix, which for a reactive metal can take up most or all of the contact, as that may be only 11 Å thick", "the search is short and can miss the lowest arrangement, and the barriers have no image lowering or band bending", "the k-mesh is shifted to leave out the zone's centre, so states at a band's very edge aren't sampled; a negative barrier means that the Fermi level lies in the band, and its size is rough", "VASP supplied the band edges' small steps from the k-mesh to the true extrema, and the spin–orbit shift", "the two mixed elements' chemical potentials differ as the energies of formation of AlN and GaN do, or as nearly as the contact allows", "in choosing the cells, any more or less N than a stoichiometric face has was priced at whichever end of the semiconductor's range of chemical potentials favours it least", "AlGaN₂ is an ordered crystal, which stands for the alloy with equal parts", "the search could add or remove outer atoms, so the element that meets the contact needn't be the one that usually ends this face"], "caution": "Some of these results are doubtful; see the notes after them.", "electron_barrier_eV": 1.07, "hole_barrier_eV": 3.11, "hse06_band_gap_eV": 4.18, "interface_energy_J_per_m2": 1.54, "interface_energy_with_no_reservoir_J_per_m2": 1.61, "values_are": "means over the cells", "cells_without_a_result": 0, "barrier_standard_error_eV": 0.16, "barrier_standard_error_is": "from these cells' scatter", "chemical_potentials_against_the_elements_eV": {"Al": -2.6, "Ga": -0.65, "N": -0.65, "V": -0.09, "Sb": -0.04}, "cells": [{"contact_face": "(112)", "contact_strains_percent": [1.6, 0.6], "area_angstrom2": 51.4, "formula": "Al24Ga30N54Sb19V10", "electron_barrier_eV": 1.24, "hole_barrier_eV": 2.94, "interface_energy_J_per_m2": 1.57, "rough_electron_barrier_at_the_opposite_face_eV": 1.77, "k_mesh": [6, 4, 1], "largest_force_eV_per_angstrom": 0.111, "relaxation_settled": true, "thickest_mixed_layer_angstrom": 0.0, "contact_atoms": 29, "contact_atoms_over_3.6_angstrom_from_the_semiconductors": 18, "structure_from_the_learned_potential": {"lattice_angstrom": [[0.0, 5.448, 0.0], [-9.436, 0.0, 0.0], [-0.026, 3.12, 35.409]], "species": ["V", "V", "Sb", "Sb", "Sb", "Sb", "V", "V", "Sb", "Sb", "V", "N", "N", "N", "N", "N", "N", "Ga", "Ga", "Ga", "Ga", "Ga", "Ga", "N", "N", "N", "N", "N", "N", "Al", "Al", "Al", "Al", "Al", "Al", "N", "N", "N", "N", "N", "N", "Ga", "Ga", "Ga", "Ga", "Ga", "Ga", "N", "N", "N", "N", "N", "N", "Al", "Al", "Al", "Al", "Al", "Al", "N", "N", "N", "N", "N", "N", "Ga", "Ga", "Ga", "Ga", "Ga", "Ga", "N", "N", "N", "N", "N", "N", "Al", "Al", "Al", "Al", "Al", "Al", "N", "N", "N", "N", "N", "N", "Ga", "Ga", "Ga", "Ga", "Ga", "Ga", "N", "N", "N", "N", "N", "N", "Al", "Al", "Al", "Al", "Al", "Al", "N", "N", "N", "Ga", "N", "N", "Ga", "N", "Ga", "Ga", "Ga", "Ga", "Sb", "Sb", "Sb", "V", "Sb", "Sb", "V", "V", "Sb", "Sb", "Sb", "Sb", "V", "Sb", "V", "Sb", "Sb", "Sb"], "cartesian_positions_angstrom": [[-8.66, 4.023, -15.164], [-3.944, 4.034, -15.123], [-3.037, 1.286, -14.929], [-0.128, 1.277, -14.923], [-6.302, 0.007, -14.187], [-1.574, 3.872, -13.38], [-8.798, 0.004, -12.667], [-3.805, -0.007, -12.688], [-4.749, 2.657, -12.503], [-7.851, 2.666, -12.498], [-1.57, 1.124, -12.093], [-0.038, 0.04, -10.736], [-3.11, 0.038, -10.744], [-1.574, 2.571, -10.557], [-6.291, 0.042, -10.512], [-4.722, 2.754, -10.366], [-7.863, 2.752, -10.36], [-1.576, 4.444, -10.007], [-4.75, 4.603, -9.86], [-7.828, 4.602, -9.857], [-3.16, 1.793, -9.806], [-9.427, 1.795, -9.801], [-6.292, 1.786, -9.777], [-1.573, 4.525, -8.01], [-4.701, 4.555, -7.902], [-7.88, 4.556, -7.9], [-3.144, 1.799, -7.884], [-0.002, 1.799, -7.88], [-6.29, 1.827, -7.841], [-1.574, 2.724, -7.328], [-6.29, 0.006, -7.302], [-3.131, 5.433, -7.319], [-0.015, 5.432, -7.319], [-4.715, 2.733, -7.304], [-7.866, 2.733, -7.303], [-6.292, 5.444, -5.422], [-7.87, 2.728, -5.424], [-3.136, 5.444, -5.438], [-4.713, 2.728, -5.425], [-0.012, -0.005, -5.438], [-1.574, 2.732, -5.445], [-7.868, 4.542, -4.751], [-9.441, 1.816, -4.758], [-4.715, 4.542, -4.751], [-6.291, 1.819, -4.756], [-1.574, 4.538, -4.746], [-3.143, 1.816, -4.758], [-7.864, 4.54, -2.798], [-9.436, 1.816, -2.798], [-4.718, 4.54, -2.798], [-6.291, 1.816, -2.798], [-1.573, 4.54, -2.798], [-3.145, 1.816, -2.798], [-6.291, 5.448, -2.226], [-7.864, 2.724, -2.226], [-3.145, 5.448, -2.226], [-4.718, 2.724, -2.226], [0.0, 0.0, -2.226], [-1.573, 2.724, -2.226], [-6.291, 5.448, -0.334], [-7.864, 2.724, -0.334], [-3.145, 5.448, -0.334], [-4.718, 2.724, -0.334], [0.0, 0.0, -0.334], [-1.573, 2.724, -0.334], [-7.864, 4.54, 0.334], [-9.436, 1.816, 0.334], [-4.718, 4.54, 0.334], [-6.291, 1.816, 0.334], [-1.573, 4.54, 0.334], [-3.145, 1.816, 0.334], [-7.864, 4.54, 2.3], [-9.436, 1.816, 2.3], [-4.718, 4.54, 2.3], [-6.291, 1.816, 2.3], [-1.573, 4.54, 2.3], [-3.145, 1.816, 2.3], [-6.291, 5.448, 2.872], [-7.864, 2.724, 2.872], [-3.145, 5.448, 2.872], [-4.718, 2.724, 2.872], [0.0, 0.0, 2.872], [-1.573, 2.724, 2.872], [-6.292, 5.452, 4.787], [-7.859, 2.724, 4.782], [-3.15, 5.45, 4.772], [-4.723, 2.723, 4.782], [0.002, 0.001, 4.77], [-1.574, 2.724, 4.775], [-7.869, 4.541, 5.417], [-9.436, 1.815, 5.412], [-4.717, 4.54, 5.415], [-6.29, 1.818, 5.43], [-1.573, 4.546, 5.406], [-3.146, 1.816, 5.415], [-9.432, 1.816, 7.393], [-3.145, 1.816, 7.403], [-4.715, 4.534, 7.401], [-7.872, 4.536, 7.404], [-1.573, 4.553, 7.374], [-6.287, 1.816, 7.466], [-1.566, 2.742, 7.911], [-3.141, -0.004, 7.94], [-9.446, 0.004, 7.948], [-7.887, 2.731, 7.945], [-6.293, 5.417, 7.936], [-4.692, 2.735, 7.953], [-1.559, 2.774, 9.793], [-9.454, 0.007, 9.859], [-3.152, -0.012, 9.848], [-1.582, 4.544, 10.527], [-6.301, 5.401, 9.859], [-7.875, 2.724, 9.907], [-6.284, 1.787, 10.261], [-4.689, 2.724, 9.932], [-3.084, 1.804, 10.474], [-7.908, 4.546, 10.564], [-0.039, 1.82, 10.56], [-4.704, 4.551, 10.613], [-1.655, 1.512, 12.754], [-7.793, 5.426, 13.116], [-4.928, 5.4, 13.135], [-8.716, 2.788, 13.524], [-1.699, 4.248, 13.611], [-6.26, 2.76, 14.664], [-8.703, 4.175, 15.536], [-3.989, 4.255, 15.582], [-0.126, 1.453, 15.726], [-3.1, 1.512, 15.66], [-6.34, 5.714, 16.304], [-1.613, 4.19, 17.166], [-3.968, 5.682, 18.019], [-7.787, 3.002, 17.95], [-8.666, 5.725, 18.088], [-4.857, 2.964, 17.955], [-1.634, 1.711, 18.752], [-6.315, 5.665, 19.709]]}, "structure_relaxed_in_r2scan": {"lattice_angstrom": [[0.0, 5.448, 0.0], [-9.436, 0.0, 0.0], [-0.088, 3.061, 35.291]], "species": ["V", "V", "Sb", "Sb", "Sb", "Sb", "V", "V", "Sb", "Sb", "V", "N", "N", "N", "N", "N", "N", "Ga", "Ga", "Ga", "Ga", "Ga", "Ga", "N", "N", "N", "N", "N", "N", "Al", "Al", "Al", "Al", "Al", "Al", "N", "N", "N", "N", "N", "N", "Ga", "Ga", "Ga", "Ga", "Ga", "Ga", "N", "N", "N", "N", "N", "N", "Al", "Al", "Al", "Al", "Al", "Al", "N", "N", "N", "N", "N", "N", "Ga", "Ga", "Ga", "Ga", "Ga", "Ga", "N", "N", "N", "N", "N", "N", "Al", "Al", "Al", "Al", "Al", "Al", "N", "N", "N", "N", "N", "N", "Ga", "Ga", "Ga", "Ga", "Ga", "Ga", "N", "N", "N", "N", "N", "N", "Al", "Al", "Al", "Al", "Al", "Al", "N", "N", "N", "Ga", "N", "N", "Ga", "N", "Ga", "Ga", "Ga", "Ga", "Sb", "Sb", "Sb", "V", "Sb", "Sb", "V", "V", "Sb", "Sb", "Sb", "Sb", "V", "Sb", "V", "Sb", "Sb", "Sb"], "cartesian_positions_angstrom": [[-8.663, 4.072, -15.079], [-3.936, 4.072, -15.037], [-3.029, 1.349, -14.944], [-0.117, 1.353, -14.942], [-6.298, 0.017, -14.156], [-1.563, 3.925, -13.366], [-8.77, 0.047, -12.703], [-3.789, 0.06, -12.699], [-4.763, 2.637, -12.524], [-7.844, 2.655, -12.511], [-1.573, 1.176, -12.112], [-0.025, 0.03, -10.69], [-3.118, 0.031, -10.69], [-1.573, 2.577, -10.527], [-6.292, 0.056, -10.463], [-4.719, 2.766, -10.371], [-7.862, 2.762, -10.354], [-1.57, 4.45, -10.0], [-4.744, 4.609, -9.864], [-7.838, 4.608, -9.861], [-3.164, 1.797, -9.81], [-9.418, 1.792, -9.805], [-6.29, 1.807, -9.782], [-1.572, 4.53, -7.981], [-4.7, 4.557, -7.883], [-7.881, 4.558, -7.88], [-3.148, 1.802, -7.868], [0.0, 1.802, -7.864], [-6.289, 1.834, -7.826], [-1.573, 2.726, -7.334], [-6.29, 0.009, -7.314], [-3.131, 5.436, -7.319], [-0.014, 5.436, -7.317], [-4.715, 2.738, -7.305], [-7.866, 2.737, -7.307], [-6.29, 5.446, -5.415], [-7.869, 2.729, -5.413], [-3.135, 5.446, -5.423], [-4.713, 2.73, -5.412], [-0.011, -0.003, -5.422], [-1.573, 2.732, -5.435], [-7.866, 4.544, -4.76], [-9.44, 1.817, -4.766], [-4.715, 4.544, -4.76], [-6.291, 1.819, -4.765], [-1.573, 4.537, -4.754], [-3.141, 1.817, -4.766], [-7.864, 4.54, -2.798], [-9.436, 1.816, -2.798], [-4.718, 4.54, -2.798], [-6.291, 1.816, -2.798], [-1.573, 4.54, -2.798], [-3.145, 1.816, -2.798], [-6.291, 5.448, -2.226], [-7.864, 2.724, -2.226], [-3.145, 5.448, -2.226], [-4.718, 2.724, -2.226], [0.0, 0.0, -2.226], [-1.573, 2.724, -2.226], [-6.291, 5.448, -0.334], [-7.864, 2.724, -0.334], [-3.145, 5.448, -0.334], [-4.718, 2.724, -0.334], [0.0, 0.0, -0.334], [-1.573, 2.724, -0.334], [-7.864, 4.54, 0.334], [-9.436, 1.816, 0.334], [-4.718, 4.54, 0.334], [-6.291, 1.816, 0.334], [-1.573, 4.54, 0.334], [-3.145, 1.816, 0.334], [-7.864, 4.54, 2.3], [-9.436, 1.816, 2.3], [-4.718, 4.54, 2.3], [-6.291, 1.816, 2.3], [-1.573, 4.54, 2.3], [-3.145, 1.816, 2.3], [-6.291, 5.448, 2.872], [-7.864, 2.724, 2.872], [-3.145, 5.448, 2.872], [-4.718, 2.724, 2.872], [0.0, 0.0, 2.872], [-1.573, 2.724, 2.872], [-6.293, 5.449, 4.775], [-7.858, 2.724, 4.769], [-3.15, 5.45, 4.763], [-4.721, 2.723, 4.768], [0.005, 0.002, 4.762], [-1.571, 2.723, 4.768], [-7.867, 4.538, 5.434], [-9.429, 1.815, 5.424], [-4.719, 4.537, 5.427], [-6.29, 1.817, 5.439], [-1.572, 4.548, 5.412], [-3.148, 1.816, 5.424], [-9.423, 1.816, 7.385], [-3.146, 1.816, 7.389], [-4.722, 4.531, 7.391], [-7.872, 4.532, 7.403], [-1.571, 4.558, 7.361], [-6.286, 1.816, 7.416], [-1.561, 2.744, 7.917], [-3.146, -0.008, 7.953], [-9.445, 0.006, 7.974], [-7.866, 2.721, 7.984], [-6.295, 5.434, 7.963], [-4.706, 2.725, 7.978], [-1.546, 2.775, 9.775], [-9.456, 0.018, 9.872], [-3.158, -0.02, 9.842], [-1.585, 4.54, 10.553], [-6.31, 5.413, 9.851], [-7.846, 2.706, 9.918], [-6.258, 1.769, 10.484], [-4.689, 2.712, 9.91], [-3.079, 1.803, 10.474], [-7.902, 4.539, 10.573], [-0.029, 1.838, 10.595], [-4.72, 4.536, 10.61], [-1.754, 1.622, 12.772], [-7.846, 5.462, 13.109], [-4.989, 5.438, 13.066], [-8.718, 2.786, 13.392], [-1.693, 4.355, 13.57], [-6.382, 2.884, 14.728], [-8.788, 4.287, 15.523], [-4.056, 4.352, 15.561], [-0.2, 1.597, 15.649], [-3.172, 1.622, 15.564], [-6.424, 5.799, 16.285], [-1.686, 4.293, 17.127], [-4.047, 5.717, 17.901], [-7.837, 3.012, 17.902], [-8.726, 5.722, 17.936], [-4.917, 3.009, 17.93], [-1.687, 1.776, 18.671], [-6.389, 5.654, 19.647]]}}, {"contact_face": "(112)", "contact_strains_percent": [1.6, 0.6], "area_angstrom2": 51.4, "formula": "Al24Ga30N54Sb19V10", "electron_barrier_eV": 1.26, "hole_barrier_eV": 2.92, "interface_energy_J_per_m2": 1.66, "rough_electron_barrier_at_the_opposite_face_eV": 1.82, "k_mesh": [6, 4, 1], "largest_force_eV_per_angstrom": 0.158, "relaxation_settled": true, "thickest_mixed_layer_angstrom": 0.0, "contact_atoms": 29, "contact_atoms_over_3.6_angstrom_from_the_semiconductors": 18, "structure_from_the_learned_potential": {"lattice_angstrom": [[0.0, 5.448, 0.0], [-9.436, 0.0, 0.0], [3.008, 0.666, 35.401]], "species": ["V", "V", "Sb", "Sb", "Sb", "Sb", "V", "V", "Sb", "Sb", "V", "N", "N", "N", "N", "N", "N", "Ga", "Ga", "Ga", "Ga", "Ga", "Ga", "N", "N", "N", "N", "N", "N", "Al", "Al", "Al", "Al", "Al", "Al", "N", "N", "N", "N", "N", "N", "Ga", "Ga", "Ga", "Ga", "Ga", "Ga", "N", "N", "N", "N", "N", "N", "Al", "Al", "Al", "Al", "Al", "Al", "N", "N", "N", "N", "N", "N", "Ga", "Ga", "Ga", "Ga", "Ga", "Ga", "N", "N", "N", "N", "N", "N", "Al", "Al", "Al", "Al", "Al", "Al", "N", "N", "N", "N", "N", "N", "Ga", "Ga", "Ga", "Ga", "Ga", "Ga", "N", "N", "N", "N", "N", "N", "Al", "Al", "Al", "Al", "Al", "Al", "N", "N", "N", "Ga", "N", "N", "N", "Ga", "Ga", "Ga", "Ga", "Ga", "Sb", "Sb", "Sb", "V", "Sb", "Sb", "V", "V", "Sb", "Sb", "Sb", "Sb", "Sb", "Sb", "V", "V", "Sb", "Sb"], "cartesian_positions_angstrom": [[-3.84, 3.897, -15.048], [-8.582, 3.913, -15.103], [-7.682, 1.215, -14.924], [-4.726, 1.204, -14.908], [-1.475, 2.516, -14.115], [-6.225, 3.94, -13.408], [-3.984, 2.562, -12.637], [-8.371, 2.513, -12.578], [-9.395, 5.378, -12.499], [-3.056, 5.388, -12.494], [-6.224, 1.01, -12.4], [-4.691, 2.696, -10.678], [-6.282, 0.088, -10.634], [-7.893, 2.717, -10.643], [-1.597, 2.703, -10.511], [-0.015, 5.417, -10.369], [-3.122, 5.412, -10.366], [-4.75, 4.519, -9.919], [-7.821, 4.542, -9.9], [-6.288, 1.884, -9.846], [-0.056, 1.833, -9.841], [-3.122, 1.825, -9.823], [-1.57, 4.439, -9.767], [-4.738, 4.529, -7.946], [-7.841, 4.534, -7.938], [-6.291, 1.83, -7.928], [-9.426, 1.82, -7.888], [-3.161, 1.816, -7.875], [-1.571, 4.53, -7.834], [-6.287, 5.446, -7.332], [-3.157, 5.441, -7.32], [-9.425, 5.445, -7.32], [-7.866, 2.732, -7.313], [-1.574, 2.713, -7.287], [-4.718, 2.732, -7.308], [-6.291, 5.455, -5.447], [-7.861, 2.728, -5.434], [-3.156, 5.444, -5.433], [-4.725, 2.729, -5.43], [0.009, -0.001, -5.433], [-1.574, 2.715, -5.411], [-7.86, 4.543, -4.755], [-9.433, 1.813, -4.752], [-4.723, 4.543, -4.753], [-6.292, 1.818, -4.754], [-1.573, 4.541, -4.76], [-3.151, 1.812, -4.753], [-7.864, 4.54, -2.798], [-9.436, 1.816, -2.798], [-4.718, 4.54, -2.798], [-6.291, 1.816, -2.798], [-1.573, 4.54, -2.798], [-3.145, 1.816, -2.798], [-6.291, 5.448, -2.226], [-7.864, 2.724, -2.226], [-3.145, 5.448, -2.226], [-4.718, 2.724, -2.226], [0.0, 0.0, -2.226], [-1.573, 2.724, -2.226], [-6.291, 5.448, -0.334], [-7.864, 2.724, -0.334], [-3.145, 5.448, -0.334], [-4.718, 2.724, -0.334], [0.0, 0.0, -0.334], [-1.573, 2.724, -0.334], [-7.864, 4.54, 0.334], [-9.436, 1.816, 0.334], [-4.718, 4.54, 0.334], [-6.291, 1.816, 0.334], [-1.573, 4.54, 0.334], [-3.145, 1.816, 0.334], [-7.864, 4.54, 2.3], [-9.436, 1.816, 2.3], [-4.718, 4.54, 2.3], [-6.291, 1.816, 2.3], [-1.573, 4.54, 2.3], [-3.145, 1.816, 2.3], [-6.291, 5.448, 2.872], [-7.864, 2.724, 2.872], [-3.145, 5.448, 2.872], [-4.718, 2.724, 2.872], [0.0, 0.0, 2.872], [-1.573, 2.724, 2.872], [-6.298, 5.447, 4.782], [-7.865, 2.727, 4.784], [-3.147, 5.451, 4.775], [-4.723, 2.724, 4.77], [0.003, -0.001, 4.785], [-1.57, 2.724, 4.772], [-7.864, 4.539, 5.43], [-9.438, 1.818, 5.418], [-4.72, 4.538, 5.408], [-6.29, 1.817, 5.418], [-1.575, 4.538, 5.412], [-3.146, 1.824, 5.408], [-4.718, 4.536, 7.385], [-1.578, 4.536, 7.399], [-9.439, 1.817, 7.409], [-6.286, 1.817, 7.404], [-3.142, 1.832, 7.38], [-7.863, 4.535, 7.458], [-3.155, 5.467, 7.903], [-4.711, 2.726, 7.948], [-1.577, 2.722, 7.952], [-0.025, 0.007, 7.931], [-6.262, 0.009, 7.936], [-7.861, 2.694, 7.953], [-3.169, 5.498, 9.786], [-4.706, 2.717, 9.865], [-1.57, 2.72, 9.886], [-3.144, 1.817, 10.547], [-6.266, 0.008, 9.872], [-0.033, -0.003, 9.872], [-7.861, 2.69, 9.909], [-7.862, 4.539, 10.229], [-1.635, 4.548, 10.464], [-6.255, 1.832, 10.603], [-4.7, 4.527, 10.55], [-0.02, 1.82, 10.622], [-3.1, 4.613, 12.787], [-6.446, 0.885, 13.154], [-9.333, 0.992, 13.161], [-5.54, 3.499, 13.586], [-3.128, 1.943, 13.631], [-7.997, 3.544, 14.682], [-5.551, 2.127, 15.58], [-0.823, 2.034, 15.641], [-4.676, 4.857, 15.756], [-1.7, 4.782, 15.698], [-7.9, 0.598, 16.325], [-3.197, 2.108, 17.188], [-9.379, 3.358, 17.992], [-6.461, 3.313, 17.974], [-5.57, 0.572, 18.145], [-0.852, 0.633, 18.06], [-3.172, 4.58, 18.78], [-7.933, 0.642, 19.73]]}, "structure_relaxed_in_r2scan": {"lattice_angstrom": [[0.0, 5.448, 0.0], [-9.436, 0.0, 0.0], [3.106, 0.662, 35.257]], "species": ["V", "V", "Sb", "Sb", "Sb", "Sb", "V", "V", "Sb", "Sb", "V", "N", "N", "N", "N", "N", "N", "Ga", "Ga", "Ga", "Ga", "Ga", "Ga", "N", "N", "N", "N", "N", "N", "Al", "Al", "Al", "Al", "Al", "Al", "N", "N", "N", "N", "N", "N", "Ga", "Ga", "Ga", "Ga", "Ga", "Ga", "N", "N", "N", "N", "N", "N", "Al", "Al", "Al", "Al", "Al", "Al", "N", "N", "N", "N", "N", "N", "Ga", "Ga", "Ga", "Ga", "Ga", "Ga", "N", "N", "N", "N", "N", "N", "Al", "Al", "Al", "Al", "Al", "Al", "N", "N", "N", "N", "N", "N", "Ga", "Ga", "Ga", "Ga", "Ga", "Ga", "N", "N", "N", "N", "N", "N", "Al", "Al", "Al", "Al", "Al", "Al", "N", "N", "N", "Ga", "N", "N", "N", "Ga", "Ga", "Ga", "Ga", "Ga", "Sb", "Sb", "Sb", "V", "Sb", "Sb", "V", "V", "Sb", "Sb", "Sb", "Sb", "Sb", "Sb", "V", "V", "Sb", "Sb"], "cartesian_positions_angstrom": [[-3.841, 3.879, -15.039], [-8.566, 3.868, -14.985], [-7.673, 1.165, -14.939], [-4.709, 1.146, -14.908], [-1.477, 2.535, -14.091], [-6.179, 3.883, -13.394], [-3.917, 2.574, -12.665], [-8.325, 2.44, -12.589], [-9.411, 5.395, -12.521], [-3.077, 5.386, -12.471], [-6.224, 0.93, -12.4], [-4.687, 2.718, -10.636], [-6.282, 0.089, -10.62], [-7.898, 2.734, -10.62], [-1.604, 2.706, -10.467], [-0.016, 5.412, -10.374], [-3.12, 5.422, -10.328], [-4.742, 4.522, -9.904], [-7.827, 4.544, -9.898], [-6.288, 1.9, -9.864], [-0.053, 1.832, -9.855], [-3.135, 1.832, -9.818], [-1.569, 4.447, -9.769], [-4.74, 4.531, -7.917], [-7.842, 4.535, -7.922], [-6.292, 1.829, -7.92], [-9.425, 1.816, -7.878], [-3.163, 1.816, -7.848], [-1.568, 4.533, -7.817], [-6.289, 5.451, -7.333], [-3.156, 5.441, -7.321], [-9.424, 5.445, -7.321], [-7.866, 2.729, -7.32], [-1.574, 2.713, -7.298], [-4.721, 2.73, -7.308], [-6.291, 5.455, -5.436], [-7.86, 2.728, -5.427], [-3.153, 5.442, -5.42], [-4.726, 2.728, -5.418], [0.009, -0.002, -5.422], [-1.572, 2.713, -5.405], [-7.86, 4.542, -4.762], [-9.432, 1.813, -4.761], [-4.722, 4.543, -4.76], [-6.293, 1.818, -4.76], [-1.572, 4.538, -4.769], [-3.15, 1.811, -4.763], [-7.864, 4.54, -2.798], [-9.436, 1.816, -2.798], [-4.718, 4.54, -2.798], [-6.291, 1.816, -2.798], [-1.573, 4.54, -2.798], [-3.145, 1.816, -2.798], [-6.291, 5.448, -2.226], [-7.864, 2.724, -2.226], [-3.145, 5.448, -2.226], [-4.718, 2.724, -2.226], [0.0, 0.0, -2.226], [-1.573, 2.724, -2.226], [-6.291, 5.448, -0.334], [-7.864, 2.724, -0.334], [-3.145, 5.448, -0.334], [-4.718, 2.724, -0.334], [0.0, 0.0, -0.334], [-1.573, 2.724, -0.334], [-7.864, 4.54, 0.334], [-9.436, 1.816, 0.334], [-4.718, 4.54, 0.334], [-6.291, 1.816, 0.334], [-1.573, 4.54, 0.334], [-3.145, 1.816, 0.334], [-7.864, 4.54, 2.3], [-9.436, 1.816, 2.3], [-4.718, 4.54, 2.3], [-6.291, 1.816, 2.3], [-1.573, 4.54, 2.3], [-3.145, 1.816, 2.3], [-6.291, 5.448, 2.872], [-7.864, 2.724, 2.872], [-3.145, 5.448, 2.872], [-4.718, 2.724, 2.872], [0.0, 0.0, 2.872], [-1.573, 2.724, 2.872], [-6.294, 5.447, 4.768], [-7.86, 2.724, 4.771], [-3.146, 5.444, 4.766], [-4.721, 2.721, 4.763], [0.004, -0.004, 4.772], [-1.567, 2.721, 4.763], [-7.86, 4.536, 5.439], [-9.432, 1.814, 5.429], [-4.722, 4.536, 5.423], [-6.29, 1.813, 5.433], [-1.573, 4.534, 5.425], [-3.144, 1.818, 5.416], [-4.727, 4.533, 7.382], [-1.577, 4.531, 7.389], [-9.43, 1.809, 7.396], [-6.287, 1.812, 7.401], [-3.14, 1.822, 7.368], [-7.86, 4.53, 7.414], [-3.16, 5.457, 7.933], [-4.708, 2.719, 7.967], [-1.57, 2.711, 7.97], [-0.01, -0.006, 7.957], [-6.28, 0.0, 7.977], [-7.859, 2.705, 7.986], [-3.186, 5.478, 9.801], [-4.695, 2.712, 9.859], [-1.556, 2.701, 9.872], [-3.133, 1.805, 10.58], [-6.286, 0.011, 9.89], [-0.028, -0.016, 9.858], [-7.854, 2.705, 9.907], [-7.871, 4.54, 10.43], [-1.624, 4.531, 10.478], [-6.251, 1.849, 10.632], [-4.716, 4.512, 10.596], [-0.002, 1.808, 10.637], [-2.974, 4.522, 12.797], [-6.326, 0.769, 13.165], [-9.221, 0.868, 13.106], [-5.472, 3.429, 13.412], [-3.072, 1.82, 13.555], [-7.821, 3.367, 14.703], [-5.412, 1.988, 15.555], [-0.698, 1.924, 15.596], [-4.559, 4.685, 15.657], [-1.578, 4.647, 15.582], [-7.762, 0.474, 16.29], [-3.078, 1.994, 17.117], [-9.272, 3.269, 17.933], [-6.368, 3.273, 17.918], [-5.464, 0.534, 17.982], [-0.733, 0.561, 17.918], [-3.09, 4.494, 18.642], [-7.822, 0.62, 19.636]]}}, {"contact_face": "(100)", "contact_strains_percent": [-2.3, -4.2], "area_angstrom2": 34.3, "formula": "Al16Ga19N36Sb16V11", "electron_barrier_eV": 1.19, "hole_barrier_eV": 3.0, "interface_energy_J_per_m2": 1.26, "rough_electron_barrier_at_the_opposite_face_eV": 1.52, "k_mesh": [6, 4, 1], "largest_force_eV_per_angstrom": 0.172, "relaxation_settled": true, "thickest_mixed_layer_angstrom": 2.5, "contact_atoms": 27, "contact_atoms_over_3.6_angstrom_from_the_semiconductors": 16, "structure_from_the_learned_potential": {"lattice_angstrom": [[0.0, 5.448, 0.0], [-6.291, 0.0, 0.0], [0.471, -2.534, 38.197]], "species": ["Sb", "Sb", "Sb", "Sb", "V", "Ga", "N", "N", "N", "N", "Ga", "Ga", "V", "Ga", "N", "N", "N", "N", "Al", "Al", "Al", "Al", "N", "N", "N", "N", "Ga", "Ga", "Ga", "Ga", "N", "N", "N", "N", "Al", "Al", "Al", "Al", "N", "N", "N", "N", "Ga", "Ga", "Ga", "Ga", "N", "N", "N", "N", "Al", "Al", "Al", "Al", "N", "N", "N", "N", "Ga", "Ga", "Ga", "Ga", "Al", "N", "N", "N", "Al", "Al", "N", "Al", "Ga", "N", "N", "N", "V", "N", "Ga", "Ga", "V", "V", "Sb", "Sb", "Sb", "Sb", "V", "V", "Sb", "Sb", "Sb", "Sb", "V", "V", "Sb", "Sb", "Sb", "Sb", "V", "V"], "cartesian_positions_angstrom": [[-6.186, 4.182, -14.807], [-4.115, 1.492, -14.787], [-2.824, 4.14, -13.502], [-1.25, 1.703, -13.387], [-5.06, 2.853, -12.618], [-5.409, 0.115, -12.322], [-4.726, 2.796, -10.584], [-1.56, 2.701, -10.458], [-6.198, 5.435, -10.345], [-3.259, 5.397, -10.273], [-3.119, 1.846, -9.884], [-1.575, 4.472, -9.862], [-4.708, 4.516, -9.834], [-0.028, 1.859, -9.811], [-4.724, 4.513, -7.933], [-3.158, 1.827, -7.902], [-1.567, 4.546, -7.888], [-6.277, 1.818, -7.868], [-3.128, 0.013, -7.336], [-1.578, 2.73, -7.314], [-0.02, 0.005, -7.308], [-4.714, 2.69, -7.282], [-3.151, 5.449, -5.451], [-4.718, 2.729, -5.418], [0.003, -0.001, -5.434], [-1.575, 2.722, -5.431], [-4.716, 4.545, -4.751], [-6.294, 1.817, -4.751], [-1.576, 4.539, -4.758], [-3.143, 1.814, -4.752], [-4.718, 4.54, -2.798], [-6.291, 1.816, -2.798], [-1.573, 4.54, -2.798], [-3.145, 1.816, -2.798], [-3.145, 5.448, -2.226], [-4.718, 2.724, -2.226], [0.0, 0.0, -2.226], [-1.573, 2.724, -2.226], [-3.145, 5.448, -0.334], [-4.718, 2.724, -0.334], [0.0, 0.0, -0.334], [-1.573, 2.724, -0.334], [-4.718, 4.54, 0.334], [-6.291, 1.816, 0.334], [-1.573, 4.54, 0.334], [-3.145, 1.816, 0.334], [-4.718, 4.54, 2.3], [-6.291, 1.816, 2.3], [-1.573, 4.54, 2.3], [-3.145, 1.816, 2.3], [-3.145, 5.448, 2.872], [-4.718, 2.724, 2.872], [0.0, 0.0, 2.872], [-1.573, 2.724, 2.872], [-3.148, 5.45, 4.78], [-4.719, 2.725, 4.774], [-0.001, 0.003, 4.781], [-1.575, 2.72, 4.772], [-4.718, 4.538, 5.421], [-6.29, 1.823, 5.418], [-1.574, 4.534, 5.409], [-3.148, 1.821, 5.421], [-6.305, -0.003, 7.905], [-1.573, 4.522, 7.383], [-3.152, 1.83, 7.408], [-4.719, 4.535, 7.41], [-3.133, 0.007, 7.926], [-1.581, 2.718, 7.97], [0.005, 1.827, 7.417], [-4.713, 2.729, 7.975], [-4.718, 4.645, 10.492], [-3.094, -0.008, 9.792], [-1.557, 2.673, 9.916], [-4.788, 2.734, 9.961], [0.014, 1.773, 10.519], [-6.347, 5.479, 9.806], [-1.584, 4.505, 10.568], [-3.093, 1.697, 10.741], [-4.72, 2.837, 12.313], [-4.628, 0.375, 12.686], [-2.441, 4.327, 13.112], [-0.614, 1.59, 13.191], [-5.689, 4.306, 14.559], [-3.644, 1.733, 14.656], [-1.535, 0.289, 15.639], [-1.528, 3.042, 15.621], [-3.71, 4.394, 16.674], [-5.662, 1.652, 16.685], [-2.512, 1.664, 17.924], [-0.559, 4.392, 17.921], [-4.683, 3.025, 18.972], [-4.683, 0.298, 18.968], [-0.545, 1.675, 20.035], [-2.525, 4.372, 20.029], [-5.634, 4.392, 21.296], [-3.722, 1.653, 21.288], [-1.535, 0.286, 22.226], [-1.541, 3.026, 22.334]]}, "structure_relaxed_in_r2scan": {"lattice_angstrom": [[0.0, 5.448, 0.0], [-6.291, 0.0, 0.0], [0.506, -2.681, 38.318]], "species": ["Sb", "Sb", "Sb", "Sb", "V", "Ga", "N", "N", "N", "N", "Ga", "Ga", "V", "Ga", "N", "N", "N", "N", "Al", "Al", "Al", "Al", "N", "N", "N", "N", "Ga", "Ga", "Ga", "Ga", "N", "N", "N", "N", "Al", "Al", "Al", "Al", "N", "N", "N", "N", "Ga", "Ga", "Ga", "Ga", "N", "N", "N", "N", "Al", "Al", "Al", "Al", "N", "N", "N", "N", "Ga", "Ga", "Ga", "Ga", "Al", "N", "N", "N", "Al", "Al", "N", "Al", "Ga", "N", "N", "N", "V", "N", "Ga", "Ga", "V", "V", "Sb", "Sb", "Sb", "Sb", "V", "V", "Sb", "Sb", "Sb", "Sb", "V", "V", "Sb", "Sb", "Sb", "Sb", "V", "V"], "cartesian_positions_angstrom": [[-6.268, 4.233, -14.876], [-3.982, 1.73, -14.816], [-2.876, 4.457, -13.698], [-1.266, 2.267, -12.67], [-4.959, 3.078, -12.61], [-5.346, 0.29, -12.484], [-4.731, 2.786, -10.526], [-1.556, 2.717, -10.445], [-6.241, 5.497, -10.261], [-3.214, 5.454, -10.263], [-3.156, 1.872, -9.84], [-1.576, 4.533, -9.861], [-4.719, 4.594, -10.0], [0.016, 1.893, -9.754], [-4.723, 4.507, -7.954], [-3.152, 1.836, -7.874], [-1.57, 4.542, -7.884], [-6.285, 1.835, -7.827], [-3.155, -0.002, -7.36], [-1.58, 2.737, -7.292], [0.007, -0.008, -7.339], [-4.712, 2.733, -7.29], [-3.153, 5.45, -5.446], [-4.715, 2.732, -5.406], [0.006, -0.002, -5.433], [-1.577, 2.727, -5.405], [-4.716, 4.547, -4.757], [-6.29, 1.815, -4.763], [-1.576, 4.549, -4.767], [-3.147, 1.812, -4.76], [-4.718, 4.54, -2.798], [-6.291, 1.816, -2.798], [-1.573, 4.54, -2.798], [-3.145, 1.816, -2.798], [-3.145, 5.448, -2.226], [-4.718, 2.724, -2.226], [0.0, 0.0, -2.226], [-1.573, 2.724, -2.226], [-3.145, 5.448, -0.334], [-4.718, 2.724, -0.334], [0.0, 0.0, -0.334], [-1.573, 2.724, -0.334], [-4.718, 4.54, 0.334], [-6.291, 1.816, 0.334], [-1.573, 4.54, 0.334], [-3.145, 1.816, 0.334], [-4.718, 4.54, 2.3], [-6.291, 1.816, 2.3], [-1.573, 4.54, 2.3], [-3.145, 1.816, 2.3], [-3.145, 5.448, 2.872], [-4.718, 2.724, 2.872], [0.0, 0.0, 2.872], [-1.573, 2.724, 2.872], [-3.147, 5.452, 4.77], [-4.717, 2.726, 4.764], [0.002, 0.003, 4.772], [-1.574, 2.72, 4.763], [-4.716, 4.537, 5.432], [-6.288, 1.824, 5.427], [-1.575, 4.534, 5.418], [-3.147, 1.822, 5.434], [-6.306, -0.001, 7.916], [-1.575, 4.522, 7.372], [-3.152, 1.824, 7.399], [-4.718, 4.536, 7.398], [-3.133, 0.004, 7.956], [-1.58, 2.717, 7.984], [0.005, 1.827, 7.396], [-4.713, 2.727, 7.999], [-4.734, 4.638, 10.535], [-3.099, -0.013, 9.808], [-1.558, 2.675, 9.898], [-4.791, 2.717, 9.939], [0.005, 1.771, 10.506], [-6.348, 5.467, 9.786], [-1.572, 4.504, 10.598], [-3.094, 1.703, 10.771], [-4.692, 2.827, 12.363], [-4.647, 0.348, 12.72], [-2.433, 4.329, 13.111], [-0.624, 1.627, 13.136], [-5.676, 4.299, 14.581], [-3.654, 1.717, 14.678], [-1.525, 0.277, 15.655], [-1.511, 3.01, 15.639], [-3.706, 4.379, 16.679], [-5.642, 1.628, 16.7], [-2.504, 1.643, 17.95], [-0.566, 4.363, 17.939], [-4.676, 3.017, 18.99], [-4.685, 0.266, 18.998], [-0.546, 1.647, 20.025], [-2.509, 4.352, 20.028], [-5.613, 4.343, 21.453], [-3.76, 1.645, 21.321], [-1.544, 0.303, 22.154], [-1.539, 2.947, 22.263]]}}, {"contact_face": "(110)", "contact_strains_percent": [1.6, -2.3], "area_angstrom2": 25.7, "formula": "Al12Ga15N27Sb10V4", "electron_barrier_eV": 0.59, "hole_barrier_eV": 3.59, "interface_energy_J_per_m2": 1.67, "rough_electron_barrier_at_the_opposite_face_eV": 1.67, "k_mesh": [6, 6, 1], "largest_force_eV_per_angstrom": 0.097, "relaxation_settled": true, "thickest_mixed_layer_angstrom": 0.0, "contact_atoms": 14, "contact_atoms_over_3.6_angstrom_from_the_semiconductors": 8, "structure_from_the_learned_potential": {"lattice_angstrom": [[0.0, 5.448, 0.0], [-4.718, -2.724, 0.0], [-0.008, 1.8, 34.664]], "species": ["Sb", "Sb", "Sb", "N", "N", "N", "Ga", "Ga", "Ga", "N", "N", "N", "Al", "Al", "Al", "N", "N", "N", "Ga", "Ga", "Ga", "N", "N", "N", "Al", "Al", "Al", "N", "N", "N", "Ga", "Ga", "Ga", "N", "N", "N", "Al", "Al", "Al", "N", "N", "N", "Ga", "Ga", "Ga", "N", "N", "N", "Al", "Al", "Al", "N", "N", "Ga", "N", "Ga", "Ga", "Sb", "Sb", "Sb", "V", "V", "Sb", "Sb", "Sb", "Sb", "V", "V"], "cartesian_positions_angstrom": [[0.011, 0.003, -13.924], [-1.441, 2.72, -12.628], [-3.272, 0.0, -12.629], [-1.577, 2.724, -10.514], [-3.142, -0.0, -10.513], [-0.001, -0.0, -10.509], [-3.197, 1.848, -9.856], [-1.522, -0.876, -9.855], [-0.0, 1.752, -9.843], [-1.583, -0.915, -7.902], [-3.136, 1.81, -7.903], [-0.0, 1.827, -7.898], [-0.0, -0.002, -7.322], [-1.574, 2.724, -7.31], [-3.144, 0.0, -7.31], [-3.146, 0.0, -5.426], [-0.001, 0.001, -5.435], [-1.574, 2.724, -5.426], [-4.719, -0.908, -4.757], [-1.572, 4.541, -4.756], [-3.148, 1.817, -4.756], [-4.718, -0.908, -2.798], [-1.573, 4.54, -2.798], [-3.145, 1.816, -2.798], [-3.145, 0.0, -2.226], [0.0, 0.0, -2.226], [-1.573, 2.724, -2.226], [-3.145, 0.0, -0.334], [0.0, 0.0, -0.334], [-1.573, 2.724, -0.334], [-4.718, -0.908, 0.334], [-1.573, 4.54, 0.334], [-3.145, 1.816, 0.334], [-4.718, -0.908, 2.3], [-1.573, 4.54, 2.3], [-3.145, 1.816, 2.3], [-3.145, 0.0, 2.872], [0.0, 0.0, 2.872], [-1.573, 2.724, 2.872], [-3.144, 0.003, 4.779], [-0.001, -0.004, 4.778], [-1.576, 2.727, 4.779], [-4.719, -0.908, 5.405], [-1.573, 4.542, 5.423], [-3.146, 1.818, 5.423], [-1.572, -0.906, 7.423], [-3.145, 1.818, 7.423], [0.0, 1.815, 7.38], [-1.554, 2.716, 7.935], [-3.164, -0.008, 7.935], [0.0, 5.468, 7.942], [-1.534, 2.707, 9.861], [-3.186, -0.016, 9.86], [-0.0, 1.815, 10.661], [-0.001, 5.485, 9.875], [-3.133, 1.819, 10.412], [-1.588, -0.906, 10.411], [-3.26, 1.806, 13.038], [-1.448, 4.53, 13.038], [0.003, 1.809, 13.862], [-2.359, 0.443, 15.175], [-2.355, 3.164, 15.176], [-4.715, 1.807, 16.037], [-3.257, -0.92, 17.448], [-1.45, 1.803, 17.45], [-4.717, 1.803, 18.971], [-2.357, 3.159, 19.757], [-2.36, 0.437, 19.758]]}, "structure_relaxed_in_r2scan": {"lattice_angstrom": [[0.0, 5.448, 0.0], [-4.718, -2.724, 0.0], [0.003, 1.804, 34.61]], "species": ["Sb", "Sb", "Sb", "N", "N", "N", "Ga", "Ga", "Ga", "N", "N", "N", "Al", "Al", "Al", "N", "N", "N", "Ga", "Ga", "Ga", "N", "N", "N", "Al", "Al", "Al", "N", "N", "N", "Ga", "Ga", "Ga", "N", "N", "N", "Al", "Al", "Al", "N", "N", "N", "Ga", "Ga", "Ga", "N", "N", "N", "Al", "Al", "Al", "N", "N", "Ga", "N", "Ga", "Ga", "Sb", "Sb", "Sb", "V", "V", "Sb", "Sb", "Sb", "Sb", "V", "V"], "cartesian_positions_angstrom": [[-0.001, -0.002, -13.844], [-1.414, 2.708, -12.629], [-3.306, 0.01, -12.629], [-1.577, 2.722, -10.51], [-3.14, -0.0, -10.509], [0.001, 0.004, -10.446], [-3.19, 1.844, -9.855], [-1.527, -0.881, -9.859], [0.001, 1.764, -9.838], [-1.588, -0.917, -7.887], [-3.13, 1.807, -7.885], [0.0, 1.833, -7.878], [-0.0, -0.002, -7.34], [-1.574, 2.725, -7.306], [-3.144, 0.001, -7.306], [-3.145, 0.0, -5.414], [-0.0, -0.001, -5.434], [-1.573, 2.724, -5.414], [-4.718, -0.912, -4.764], [-1.57, 4.542, -4.763], [-3.148, 1.818, -4.763], [-4.718, -0.908, -2.798], [-1.573, 4.54, -2.798], [-3.145, 1.816, -2.798], [-3.145, 0.0, -2.226], [0.0, 0.0, -2.226], [-1.573, 2.724, -2.226], [-3.145, 0.0, -0.334], [0.0, 0.0, -0.334], [-1.573, 2.724, -0.334], [-4.718, -0.908, 0.334], [-1.573, 4.54, 0.334], [-3.145, 1.816, 0.334], [-4.718, -0.908, 2.3], [-1.573, 4.54, 2.3], [-3.145, 1.816, 2.3], [-3.145, 0.0, 2.872], [0.0, 0.0, 2.872], [-1.573, 2.724, 2.872], [-3.143, 0.002, 4.771], [0.0, -0.002, 4.77], [-1.575, 2.726, 4.771], [-4.718, -0.908, 5.414], [-1.572, 4.542, 5.427], [-3.146, 1.818, 5.427], [-1.572, -0.905, 7.402], [-3.146, 1.819, 7.402], [0.0, 1.816, 7.374], [-1.559, 2.719, 7.953], [-3.159, -0.004, 7.954], [-0.0, 5.464, 7.961], [-1.543, 2.715, 9.854], [-3.174, -0.008, 9.855], [0.0, 1.816, 10.661], [0.0, 5.472, 9.868], [-3.131, 1.82, 10.468], [-1.586, -0.906, 10.468], [-3.28, 1.812, 13.08], [-1.434, 4.533, 13.081], [0.001, 1.803, 13.994], [-2.361, 0.443, 15.194], [-2.351, 3.165, 15.196], [-4.715, 1.806, 16.058], [-3.266, -0.924, 17.494], [-1.447, 1.804, 17.495], [-4.714, 1.8, 18.968], [-2.355, 3.164, 19.764], [-2.357, 0.438, 19.79]]}}], "notes_on_the_results": {"notes": ["in 1 of its 4 cells the two crystals have mixed, so the interface isn't abrupt: the barrier there is that of the mixed layer found, and not of the contact's own crystal and face, and the interface energy includes the heat of that reaction, as far as this thin cell and short search let it go", "the search could add or remove atoms at the chemical potentials given, as if from a reservoir, and the interface energy includes what that gained; had the two crystals been their only source, with pure elements left over or the alloy's proportions shifted, the same cells would give 1.61 J/m², or less if those elements reacted in turn"]}, "run_times": ["structure search with the learned potential PET-MAD, 4 runs (68 to 137 atoms): 583 to 890 s each on 16 vCPUs (AMD EPYC).", "r²SCAN relaxation in our DFT code, 4 runs (68 to 137 atoms): 329 to 392 s each on 16 vCPUs (AMD EPYC, Intel Xeon).", "r²SCAN single point in our DFT code (137 atoms): 750 s on 16 vCPUs (AMD EPYC).", "r²SCAN single point in our DFT code, 3 runs (68 to 137 atoms): 51 to 206 s each on 16 vCPUs (AMD EPYC, Intel Xeon)."]}